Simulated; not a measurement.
{"formula": "C28H32Cl2MnN8O2", "space_group": "P-1", "property": "orbital make-up of the electronic states", "method": {"name": "r²SCAN+rVV10, with Löwdin's projections of the states", "program": "our DFT code", "known_error": "In our tests on 61 crystals, our DFT code and VASP agreed within 0.05 eV on a centre and 1 point on a share nine times in ten, but another choice of orbitals often changes a share by 10 to 60% of itself, and typically moves a centre by 0.1 eV, or by 0.3 for an early metal's d and 0.7 for a metal's p."}, "notes": ["Our DFT code projects the states on free atoms' orbitals, made orthogonal by Löwdin's method, and our own script averages over energy, so counts and shares are approximate.", "A shell's centre is the mean energy of the middle 80% of its filled states, over all its element's atoms, and its marks are the means around their 10% and 90% points. Its count includes its share of the bonds, so a formally empty shell has one too.", "Energies are from the valence-band top, and states are counted down to −12 eV. A shell may have gaps between its marks, so its centre is a mean and needn't be a level. Weight in a distant band can pull a mark far out, and the centre too.", "The shares of the highest filled and the lowest empty state are means over any states that are degenerate with them. Those within 0.3 eV can differ, since a flatter band nearby can outweigh that state.", "The rest of the states lies in shells that aren't named, such as most elements' outer s, or in no orbital, as between the atoms. Most metals' empty p shells aren't projected on, so their neighbours' counts and shares take in part of that weight.", "The remaining notes are on the crystal's structure and ground state.", "Without a U, the gap in r²SCAN+rVV10 of a compound with moments on an open d shell can be several times too narrow.", "r²SCAN+rVV10 can choose the wrong magnetic order, or give one to a crystal that really has none."], "caution": "Some of these results are doubtful; see the notes after them.", "values": {"filled_shells": {"N 2p": {"electrons_per_atom": 3.3, "centre_eV": -6.23, "lower_mark_eV": -11.1, "upper_mark_eV": -3.1}, "H 1s": {"electrons_per_atom": 0.6, "centre_eV": -7.58, "lower_mark_eV": -10.9, "upper_mark_eV": -4.7}, "Mn 3d": {"electrons_per_atom": 5.2, "centre_eV": -1.97, "lower_mark_eV": -4.8, "upper_mark_eV": -0.2}, "C 2p": {"electrons_per_atom": 2.7, "centre_eV": -6.34, "lower_mark_eV": -10.7, "upper_mark_eV": -2.3}, "O 2p": {"electrons_per_atom": 5.1, "centre_eV": -5.94, "lower_mark_eV": -9.0, "upper_mark_eV": -3.2}, "Cl 3p": {"electrons_per_atom": 5.7, "centre_eV": -2.29, "lower_mark_eV": -2.8, "upper_mark_eV": -2.0}}, "shares_within_0.3_eV_of_the_valence_band_top_percent": {"Mn 3d": 62, "N 2p": 22, "C 2p": 3, "H 1s": 1, "the rest": 11}, "shares_within_0.3_eV_of_the_conduction_band_bottom_percent": {"C 2p": 82, "H 1s": 5, "N 2p": 3, "the rest": 9}, "shares_of_the_highest_filled_state_percent": {"Mn 3d": 62, "N 2p": 22, "C 2p": 3, "H 1s": 1, "the rest": 11}, "shares_of_the_lowest_empty_state_percent": {"C 2p": 80, "H 1s": 6, "N 2p": 3, "Mn 3d": 1, "the rest": 10}, "other_spins_edge_below_the_valence_band_top_eV": 1.81, "other_spins_edge_above_the_conduction_band_bottom_eV": 0.02, "top_and_bottom_have_opposite_spins": true}, "structure": {"cell": {"a": 8.609, "b": 9.056, "c": 9.63, "alpha": 91.81, "beta": 71.74, "gamma": 96.16}, "sites": [["N", "2i", 0.0592, 0.7672, 0.9505], ["N", "2i", 0.1158, 0.0559, 0.764], ["N", "2i", 0.1404, 0.1322, 0.5422], ["N", "2i", 0.205, 0.5815, 0.8597], ["H", "2i", -0.043, 0.5366, 0.2447], ["H", "2i", -0.0248, 0.8612, 0.6188], ["H", "2i", 0.0434, 0.7925, 0.2694], ["H", "2i", 0.1432, 0.3041, 0.1275], ["H", "2i", 0.2308, 0.2183, 0.3331], ["H", "2i", 0.1957, 0.7248, 0.4199], ["H", "2i", 0.2842, -0.0073, 0.0974], ["H", "2i", 0.2954, 0.3752, 0.8504], ["H", "2i", 0.2934, 0.7534, 0.9828], ["H", "2i", 0.2881, 0.4796, 0.3534], ["H", "2i", 0.3414, 0.0907, 0.9603], ["H", "2i", 0.3089, 0.9141, 0.7005], ["H", "2i", 0.3353, 0.0045, 0.42], ["H", "2i", 0.4278, 0.5304, 0.8725], ["H", "2i", 0.4433, 0.7329, 0.6377], ["H", "2i", 0.4218, 0.2584, 0.6294], ["Mn", "1a", 0, 0, 0], ["C", "2i", 0.0641, 0.5571, 0.821], ["C", "2i", 0.0583, 0.1418, 0.6864], ["C", "2i", 0.0546, 0.3593, 0.4625], ["C", "2i", 0.0253, 0.3274, 0.1216], ["C", "2i", 0.1135, 0.209, 0.4205], ["C", "2i", 0.1085, 0.6273, 0.4557], ["C", "2i", 0.1615, 0.4878, 0.418], ["C", "2i", 0.1983, 0.709, 0.9369], ["C", "2i", 0.2395, -0.0115, 0.6649], ["C", "2i", 0.2561, 0.0341, 0.5264], ["C", "2i", 0.3409, 0.4894, 0.8146], ["C", "2i", 0.4215, 0.4949, 0.6512], ["C", "2i", 0.4677, 0.6303, 0.5773], ["C", "2i", 0.4542, 0.3642, 0.5725], ["O", "2i", 0.2413, 0.0568, 1.0403], ["Cl", "2i", 0.4176, 0.8522, 0.1817]], "relaxed_in": "r²SCAN+rVV10", "starting_structure": "a measured one from the Crystallography Open Database"}, "ground_state": {"method": "r²SCAN+rVV10", "program": "our DFT code", "energy_above_hull_meV_per_atom": 181, "magnetic_order": "ferromagnetic", "kind_of_order_is_decided_in_this_method": false}, "notes_on_the_results": {"notes": ["What a shell has below the lowest energy that is counted, as in the 2s bands of N, O and F, is left out, so its count can be short. That limit may run through a band here, so the marks and centres of N 2p, H 1s and C 2p may depend on it.", "The remaining notes are on the crystal's structure and ground state.", "The crystal's relaxation moved far from the starting structure.", "Its volume ends 11% smaller and its cell's c ends 10% shorter than in the measured structure from which it began. The calculation leaves out thermal and zero-point expansion.", "The magnetic order is undecided, since the lowest states are too close to rank with confidence. The spins lie 8.6 Å or more apart and hardly couple, so they would be paramagnetic at all but the lowest temperatures."]}, "run_times": {"this_property": ["Our DFT code, r²SCAN+rVV10 single point with density of states (73 atoms, 3×3×3 k-mesh, 252-point k-mesh for the density of states, spin-polarised): 21 min on 16 vCPUs (AMD EPYC)."]}}